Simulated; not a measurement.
{"property": "migration barrier of a dopant or an impurity", "host": "Si3N4", "host_structure": "β-phase", "guest": "Na", "defect": "interstitial Na", "charge": 1, "unpaired_electrons": 0, "choice_of_charge": "Only this charge was tried. It needn't be the stable one at a given Fermi level.", "definition": "The highest point of the lowest path that was found on which the guest can travel without end in at least one direction, counted from the defect's lowest form (a form is a relaxed local minimum), at a fixed charge and spin. As for diffusion in equilibrium, the path needn't pass through that form, though a guest that starts there has to get out of it first. The guest may take a host atom's site while that atom stays beside it (within 3.3 Å for the lowest form, unless the path has a lower one, and about 4.3 Å on the way, or 0.3 Å more in the larger cell). It leaves out the energy to form the defect, and any trapping at others.", "method": "Plane-wave PAW DFT in our DFT code, on the host's r²SCAN lattice, with the supercell fixed and all atoms free. Forms were relaxed from many starts and joined by climbing-image elastic bands, in r²SCAN at 420 eV, in 126 sites with one mean-value k-point. The search then went on from its low forms and hops in 280 sites with the Γ point. In all it took 48 relaxations and 10 bands in r²SCAN. r²SCAN's barrier is from single points on the deciding structures, at 520 eV with one mean-value k-point. HSE06's adds to each of those the change from r²SCAN to HSE06 in the 126-site cell, where both relaxed the forms and the bands. HSE06 had no search of its own. The barrier has no spin polarisation. Single points at 420 eV, with the searches' k-points, then tested the lowest form and the highest saddle against r²SCAN's triplet and, if that lay under 2.5 eV above, against a start with opposite spins. Warnings about magnetism can come from those. A charged cell has a uniform background, and no correction, which would nearly cancel in a barrier. There is no zero-point, thermal, spin–orbit or added dispersion term.", "known_errors": "Against measured barriers of interstitials, r²SCAN missed 13 in covalent semiconductors, mostly silicon, by 0.11 eV on average (at worst 0.75 too low); 5 of H, Li and He in TiO₂, SnO₂ and In₂O₃ by 0.42 eV on average (at worst 1.15 too low); and 10 loosely measured ones, most in nitrides, by 0.43 eV on average (at worst 1.15 too low). HSE06 did about as well. None was of a halogen or in HfO₂, ZrO₂ or Al₂O₃, and a measured barrier can include trapping or be along a harder direction. The search can miss a lower form or path. A second one, with other random starts and twice the effort, moved 3 of 97 barriers by over 0.1 eV. VASP, on the same structures, came within 0.02 eV of 18 r²SCAN barriers of closed-shell defects in hosts with a gap, on average, and 0.11 at worst.", "migration_barrier_eV": {"r2SCAN": 0.01, "HSE06": 0.01}, "r2SCAN_barrier_is_for_travel": "along [0 0 1]", "directions": {"about": "These are r²SCAN's as relaxed, and those by extent count from form A. Directions and planes are in the conventional cell, and stand for their equivalents, which together may span more dimensions than one path does. All but the lowest had a lighter search, and so are upper bounds.", "r2SCAN_barriers_by_extent_of_travel_eV": {"along [0 0 1]": 0.01}}, "path": {"about": "Structures and energies here are r²SCAN's as relaxed, before the final single points, and energies count from form A. A letter stands for all of a form's copies by symmetry, and a hop may be taken either way. Up to five of the lowest forms are listed, with those on the path. Other atoms than those named may lie well off their sites.", "forms": {"A": {"r2SCAN_energy_eV": 0.0, "is": "Na between the sites. Nearest to the guest are 6 N at 2.47 to 2.50 Å and at least 6 Si at 2.82 to 2.85 Å."}, "B": {"r2SCAN_energy_eV": 0.01, "is": "Na between the sites. Nearest to the guest are 3 N at 2.39 to 2.40 Å, 3 Si at 2.75 Å and at least 6 N at 2.75 to 2.78 Å."}, "C": {"r2SCAN_energy_eV": 5.18, "is": "Na between the sites. Nearest to the guest are 5 N at 1.99 to 2.17 Å and 5 Si at 2.26 to 2.41 Å."}}, "hops": [{"hop": 1, "between": ["A", "A"], "largest_moves": "Na by 1.4 Å", "r2SCAN_energies_along_it_eV": [0.0, 0.0, 0.01, 0.0, 0.0], "is_the_highest": true}], "a_sequence_of_hops_that_repeats": [1], "at_the_highest_saddle": "Nearest to the guest are 3 N at 2.40 Å, 3 Si at 2.75 Å and at least 6 N at 2.76 to 2.77 Å."}, "r2SCAN_as_relaxed_by_sites_in_the_supercell_eV": {"126": 0.01, "280": 0.01, "126, for the larger cell's form and saddle": 0.01}, "structures": {"about": "The cells are the host's r²SCAN ones. The atoms are those within 4.5 Å of the guest, in Å from it, as r²SCAN relaxed them. The saddle needn't lie beside the lowest form.", "space_group": "P6_3/m (176)", "conventional_cell_ang": [[7.605, 0.0, 0.0], [-3.803, 6.587, 0.0], [0.0, 0.0, 2.906]], "supercell_ang": [[0.0, 0.0, 14.528], [15.211, 0.0, 0.0], [-7.606, 13.173, 0.0]], "lowest_form": ["Na 0.00 0.00 0.00", "N -1.36 -1.95 0.65", "N 2.37 -0.20 0.65", "N -1.02 2.15 0.65", "N 1.01 -2.14 -0.78", "N -2.36 0.20 -0.78", "N 1.35 1.95 -0.78", "Si 0.22 -2.73 0.66", "Si -2.47 1.18 0.66", "Si 2.25 1.56 0.66", "Si 2.47 -1.17 -0.80", "Si -2.25 -1.55 -0.80", "Si -0.22 2.73 -0.80", "N 1.01 -2.17 2.10", "N -2.38 0.21 2.10", "N 1.37 1.96 2.10", "N -1.37 -1.96 -2.24", "N 2.39 -0.21 -2.24", "N -1.01 2.17 -2.24", "Si 2.43 -1.16 2.11", "Si -2.22 -1.52 2.11", "Si -0.21 2.68 2.11", "Si 0.21 -2.68 -2.25", "Si -2.42 1.16 -2.25", "Si 2.21 1.52 -2.25", "N -1.37 -1.97 3.56", "N 2.39 -0.21 3.56", "N -1.02 2.17 3.56", "N 1.02 -2.17 -3.70", "N -2.39 0.21 -3.70", "N 1.37 1.97 -3.70", "Si 0.21 -2.67 3.57", "Si -2.42 1.16 3.57", "Si 2.21 1.52 3.57", "N 0.00 -4.42 0.65", "N 3.83 2.21 0.65", "N -3.83 2.21 0.65", "N 3.82 -2.21 -0.79", "N -3.83 -2.21 -0.79", "N 0.00 4.42 -0.79"], "highest_saddle": ["Na 0.00 0.00 0.00", "N -2.39 0.19 -0.01", "N 1.03 -2.17 -0.01", "N 1.36 1.97 -0.01", "Si -2.26 -1.56 -0.01", "Si 2.48 -1.18 -0.01", "Si -0.22 2.74 -0.01", "N -1.35 -1.94 1.43", "N -1.00 2.14 1.43", "N 2.36 -0.20 1.43", "N -1.35 -1.94 -1.45", "N -1.00 2.14 -1.45", "N 2.36 -0.20 -1.45", "Si 2.23 1.54 1.45", "Si -2.45 1.16 1.45", "Si 0.22 -2.70 1.45", "Si -2.45 1.16 -1.47", "Si 2.23 1.54 -1.47", "Si 0.22 -2.70 -1.47", "N -2.39 0.21 2.89", "N 1.38 1.97 2.89", "N 1.02 -2.18 2.89", "N 1.38 1.97 -2.91", "N -2.39 0.21 -2.91", "N 1.02 -2.18 -2.91", "Si -2.21 -1.52 2.90", "Si -0.21 2.67 2.90", "Si 2.42 -1.15 2.90", "Si -2.21 -1.52 -2.92", "Si -0.21 2.67 -2.92", "Si 2.42 -1.15 -2.92", "N -3.83 -2.21 -0.01", "N 0.00 4.43 -0.01", "N 3.83 -2.21 -0.01"]}, "warnings_in_any_run_including_those_set_aside": {"cutoff_below_recommended": "The cutoff of 420 eV is below the recommended 500 eV.", "barrier_in_doubt": "The path is highest at an end point, so it has no barrier, to the accuracy of force_tolerance.", "lost_moment": "An atom or the cell lost its initial magnetic moment."}, "run_times": ["a first look at one charge, with several r²SCAN relaxations side by side, in our DFT code (127 atoms): 198 s on 16 vCPUs (AMD EPYC).", "a stretch of the search, which is many r²SCAN relaxations and elastic bands, in our DFT code, 2 runs (127 to 281 atoms): 629 to 931 s each on 16 vCPUs (AMD EPYC).", "r²SCAN single point, in our DFT code, 2 runs (127 atoms): 20 to 23 s each on 16 vCPUs (AMD EPYC).", "r²SCAN single point, at the higher cutoff and on the finer mesh, in our DFT code, 2 runs (281 atoms): 35 to 58 s each on 16 vCPUs (AMD EPYC).", "relaxations in r²SCAN and then in HSE06, in our DFT code (127 atoms): 71 s on 16 vCPUs (AMD EPYC).", "elastic bands in r²SCAN and then in HSE06, with their ends' relaxations, in our DFT code (127 atoms): 350 s on 16 vCPUs (AMD EPYC).", "HSE06 single point, in our DFT code (127 atoms): 70 s on 16 vCPUs (AMD EPYC).", "r²SCAN single points that test a closed shell against spin-polarised states, in our DFT code, 3 runs (127 to 281 atoms): 59 to 138 s each on 16 vCPUs (AMD EPYC)."]}